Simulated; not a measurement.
{"molecule": "CoCl2(SMe2)", "what": "The cross section and rate for the ionisation of dichloro(dimethyl sulfide)cobalt by electrons, with its polarisability, in the gas", "formula": "C2H6Cl2CoS", "ligands": {"SMe2": "dimethyl sulfide"}, "about": "Each species is calculated as one molecule in vacuum, in its lowest form found. Molecules are chosen to fill series, and some have never been made.", "series": ["The ions of MCl2(SMe2), in the gas", "The ions of CoCl2L (L neutral), in the gas"], "method": {"structure": "The lowest form found of the neutral, a quartet, from starts that the learned potential OrbMol-v2 proposed. It was relaxed in ωB97X-D3(BJ), in PySCF.", "cross_section": "The binary-encounter-Bethe (BEB) model of Kim and Rudd (Phys. Rev. A 50, 3954), a formula with no fitted constant, on the binding and kinetic energies of Hartree–Fock orbitals from PySCF 2.15.1. Those are in def2-TZVP. The level with the largest share (25%) of the orbital that ωB97X-D3(BJ)'s ion lacks is moved to ωB97M-V's vertical ionisation energy, as is any that lies above that, and the others keep Hartree–Fock's energies, which are often too deep. The rates depend strongly on those levels, so they're rougher than the peak. It's the total over all the ions that a collision gives, but leaves out excitation followed by autoionisation. Orbitals of like energies are listed together. Atoms beyond Ne have that basis uncontracted, and SBKJC core potentials, after Huo and Kim (Chem. Phys. Lett. 319, 576). Ionisation from those cores is left out.", "on_G₀W₀'s_levels": "The same sum, on ωB97X-D3(BJ)'s orbitals in that basis, with their binding energies from PySCF's G₀W₀ (density-fitted, by analytic continuation), and with no level moved. Each estimates a band of the photoelectron spectrum, without spin–orbit coupling, though beyond about 20 eV a real band often breaks up into satellites. Levels that DFT puts deeper than 40 eV only keep DFT's energies, and are marked so. A level's make-up is Löwdin's, in the free atoms' orbitals. Each spin has levels of its own, which only roughly stand for the ion's multiplets.", "dipole_and_polarisability": "ωB97M-V without its VV10 term, in PySCF, with all electrons in x2c-TZVPPall and diffuse functions. The polarisability is the electronic part alone, from the dipole in small static fields."}, "checks_against_measurements": ["On 1 measured peak cross section of a transition metal's compound, BEB on Hartree–Fock's levels is off by 0.30 Å² (2.0%), but that is too few to judge. BEB on G₀W₀'s levels is off by 9.7%.", "The rates, and the cross sections away from the peak, aren't checked.", "On 23 measured first photoelectron bands of transition metals' compounds (mostly closed shells), G₀W₀ is off by a mean of 0.25 eV (2.6%) and at most 0.7 eV, which passes the limit of 5% that was set beforehand. Their deeper levels aren't checked.", "On 16 measured polarisabilities (of hydrides, halides, three metallocenes and OsO4), ωB97M-V is off by a mean of 0.31 Å³ (3.6%), which passes the limit of 6% that was set beforehand, as do its trends. It had no case like this one, so this counts as unchecked."], "vertical_ionisation_energy_eV": {"ωB97M-V": 9.34, "PBE0-D3(BJ)": 8.97, "r²SCAN-D4": 8.48, "B2GP-PLYP-D3(BJ)": 9.27, "CCSD(T)": 9.24}, "Hartree–Fock_orbitals_[binding_eV,kinetic_eV,electrons]": [[10.6, 37.0, 1], [11.2, 38.7, 1], [11.3, 32.3, 1], [11.4, 29.6, 3], [11.8, 22.6, 4], [12.4, 25.9, 1], [12.4, 29.5, 1], [12.9, 29.8, 1], [13.2, 29.6, 1], [14.0, 29.9, 2], [14.8, 30.3, 2], [16.1, 188.4, 1], [16.2, 161.6, 1, "moved to the ionisation energy"], [16.5, 27.8, 1], [16.6, 34.8, 1], [16.9, 29.1, 1], [17.0, 41.2, 1], [17.5, 27.5, 2], [17.8, 24.2, 1], [17.8, 30.9, 1], [19.0, 208.5, 2], [20.4, 211.5, 3], [23.4, 25.7, 1], [23.5, 31.5, 1], [27.1, 34.1, 2], [28.0, 15.6, 3], [28.3, 19.0, 1], [30.5, 21.6, 2], [78.0, 113.9, 3], [88.0, 116.3, 3], [122.0, 60.1, 1], [130.4, 60.9, 1], [307.2, 435.9, 4]], "BEB_cross_section_Å²": {"10 eV": 0.0144, "12 eV": 0.33, "15 eV": 2.38, "20 eV": 6.27, "30 eV": 11.9, "50 eV": 16.7, "70 eV": 17.8, "100 eV": 17.3, "200 eV": 13.9, "500 eV": 8.34, "1000 eV": 5.11}, "its_peak": {"eV": 74, "Å²": 17.8}, "BEB_rate_coefficient_for_Maxwellian_electrons_m³_per_s": {"kT = 2 eV": {"value": 3.3e-16, "with_the_methods'_highest_and_lowest_ionisation_energies": [3.3e-16, 3.5e-16]}, "kT = 3 eV": {"value": 3.1e-15, "with_the_methods'_highest_and_lowest_ionisation_energies": [3.1e-15, 3.2e-15]}, "kT = 5 eV": {"value": 2.2e-14, "with_the_methods'_highest_and_lowest_ionisation_energies": [2.2e-14, 2.2e-14]}, "kT = 10 eV": {"value": 1.2e-13, "with_the_methods'_highest_and_lowest_ionisation_energies": [1.2e-13, 1.2e-13]}}, "on_G₀W₀'s_levels": {"G₀W₀_levels_[binding_eV,kinetic_eV,electrons,make-up]": [[9.7, 59.9, 1, "42% S 3p, 40% Cl 3p"], [9.8, 92.8, 1, "65% Cl 3p, 32% Co 3d"], [10.3, 71.2, 1, "67% Cl 3p, 23% Co 3d"], [10.5, 53.2, 1, "89% Cl 3p"], [10.6, 47.5, 1, "92% Cl 3p"], [10.8, 31.1, 1, "61% Cl 3p, 25% S 3p"], [11.1, 26.1, 3, "78% Cl 3p"], [11.3, 23.8, 1, "72% Cl 3p, 20% S 3p"], [11.3, 48.2, 1, "83% Cl 3p"], [11.7, 28.6, 1, "94% Cl 3p"], [11.7, 113.9, 2, "52% Co 3d, 41% Cl 3p"], [11.9, 51.4, 1, "41% Cl 3p, 24% S 3p"], [12.7, 62.6, 1, "27% S 3p, 24% Cl 3p"], [12.7, 90.0, 1, "31% Co 3d, 27% S 3p"], [13.0, 185.2, 1, "83% Co 3d"], [13.3, 48.1, 1, "35% Cl 3p"], [13.7, 130.3, 1, "57% Co 3d"], [13.9, 60.1, 1, "44% C 2p"], [14.1, 31.3, 1, "55% C 2p, 22% H 1s"], [14.2, 185.2, 2, "83% Co 3d"], [14.9, 125.4, 1, "53% Co 3d"], [15.2, 74.4, 1, "41% C 2p, 25% Co 3d"], [15.6, 27.9, 1, "60% C 2p, 35% H 1s"], [15.9, 27.0, 1, "54% C 2p, 24% H 1s"], [15.9, 40.5, 1, "49% C 2p, 21% H 1s"], [16.5, 24.6, 3, "55% C 2p, 27% H 1s"], [16.6, 30.1, 1, "49% C 2p, 23% H 1s"], [21.0, 27.5, 2, "30% S 3s, 24% H 1s"], [23.7, 16.1, 4, "91% Cl 3s"], [24.0, 34.6, 2, "51% C 2s, 33% H 1s"], [26.4, 21.2, 2, "40% S 3s, 30% C 2s"], [68.6, 113.8, 3, "100% Co 3p", "DFT's"], [72.9, 115.4, 3, "100% Co 3p", "DFT's"], [106.8, 59.9, 1, "99% Co 3s", "DFT's"], [110.8, 60.5, 1, "99% Co 3s", "DFT's"], [281.1, 435.5, 4, "99% C 1s", "DFT's"]], "BEB_cross_section_Å²": {"10 eV": 0.0187, "12 eV": 0.69, "15 eV": 2.88, "20 eV": 6.95, "30 eV": 12.9, "50 eV": 18.0, "70 eV": 19.2, "100 eV": 19.0, "200 eV": 15.5, "500 eV": 9.38, "1000 eV": 5.77}, "its_peak": {"eV": 78, "Å²": 19.3}, "BEB_rate_coefficient_for_Maxwellian_electrons_m³_per_s": {"kT = 2 eV": 4.3e-16, "kT = 3 eV": 3.7e-15, "kT = 5 eV": 2.5e-14, "kT = 10 eV": 1.3e-13}, "agreement": "Its first level, at 9.71 eV, is 4% above ωB97M-V's vertical ionisation energy. Its peak is 9% above that on Hartree–Fock's levels, and its rate at kT = 3 eV is 21% above theirs."}, "in_ωB97M-V": {"dipole_moment_D": 5.77, "mean_polarisability_Å³": 15.2}, "atoms_in_ωB97X-D3(BJ)_Å": "Co 0.000 0.000 0.000; Cl -0.147 0.151 2.151; Cl -0.771 -0.612 -1.918; C 2.686 -0.190 -1.939; S 2.268 0.593 -0.375; C 3.119 -0.475 0.796; H 2.384 -1.236 -1.935; H 2.128 0.333 -2.714; H 3.757 -0.092 -2.116; H 2.825 -1.514 0.652; H 2.819 -0.150 1.791; H 4.196 -0.362 0.670", "run_times": ["ωB97X-D3(BJ) relaxations of a neutral species, with its vibrations, and its single points in four functionals and with spin–orbit coupling, and its ions at that structure, its Hartree–Fock orbitals and its dipole in small fields, in PySCF (12 atoms): 2,289 s on 8 vCPUs (Intel Xeon).", "ωB97X-D3(BJ) single points of a neutral and its cation, with the neutral's Hartree–Fock orbitals and G0W0 levels, in PySCF (12 atoms): 367 s on 4 vCPUs (AMD EPYC)."]}